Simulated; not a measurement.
{"formula": "AgCoO2", "space_group": "P6_3/mmc", "property": "point defect", "of": {"defect": "C on O's site"}, "method": {"name": "HSE06 supercell at one k-point, with the atoms held where r²SCAN left them after a search in PBEsol, and corrected for its size", "program": "VASP 6.6.1, with our DFT code for the band gap and the permittivities, and pydefect 0.10.1 for the correction"}, "notes": ["Charges from +2 to −2 were calculated, in a supercell of 96 atoms whose images lie 9.9 Å apart. There, at one mean-value k-point, away from Γ, VASP relaxed 16 defect structures with PBEsol, and then, with r²SCAN, the best at each charge that the defect held. A relaxation stops, often at its first step in the second functional, once it is predicted to gain under 4 meV more in the first or 8 meV in the second, and that gain is counted. One that runs out of steps may have up to 50 meV left. The size correction (after Kumagai and Oba) uses a static permittivity of 11.3 to 13.0 by axis.", "Each charge's spin was chosen at a k-point that splits degenerate levels, and in PBEsol unless another came close there, so a higher one may be the true one. Only the nearest neighbours are listed, so longer bonds may be left out. The host's Co may turn high-spin beside a defect, which wasn't sought, so lower states may have been missed.", "HSE06 may make the gap of a non-magnetic compound of Co far too wide, as it does pyrite's by over 1 eV, so levels may lie nearer one edge or both than is given.", "The remaining notes are on the crystal's structure and ground state.", "r²SCAN puts Cu's and Ag's filled d levels too high, so such a compound's gap is typically 0.8 to 1.5 eV too narrow, and can close."], "caution": "Some of these results are doubtful; see the notes after them.", "structure": {"cell": {"a": 2.859, "c": 12.282}, "sites": [["Ag", "2c", "1/3", "2/3", 0.25], ["Co", "2a", 0, 0, 0], ["O", "4f", "1/3", "2/3", 0.0778]], "relaxed_in": "r²SCAN", "starting_structure": "a calculated one from the Materials Project"}, "values": {"host_band_gap_eV": 2.76, "stable_charges": [0, -1, -2], "transition_levels": [{"charges": "0/-1", "above_valence_band_eV": 1.23, "below_conduction_band_eV": 1.53}, {"charges": "-1/-2", "above_valence_band_eV": 2.36, "below_conduction_band_eV": 0.41}]}, "ground_state": {"method": "r²SCAN", "program": "our DFT code", "energy_above_hull_meV_per_atom": 0, "magnetic_order": "none"}, "notes_on_the_results": {"notes": ["VASP then ran HSE06 on four of the defect's structures and on the perfect cell, with the atoms held. Those are the states that were stable in r²SCAN or might become so, and the hybrid hasn't tested any other charge. The valence-band top is the perfect cell's highest level, moved by r²SCAN's step from its k-point to the true top, and the gap of 2.8 eV is HSE06's by our DFT code.", "As the Fermi level rises through the gap, the defect's charge goes from 0 to −1, then −2. (0/−1) lies 1.23 eV above the valence-band top and 1.53 eV below the conduction-band bottom. (−1/−2) lies 2.36 eV above the valence-band top and 0.41 eV below the conduction-band bottom. No positive state was found to be stable in the gap (though the crossing (+2/0) lies only 0.15 eV inside the valence band).", "Counting from the valence-band top, the study from r²SCAN's energies, in the same gap, has (0/−1) at 1.70 eV; (−1/−2) at 2.44 eV.", "At a charge of −2, it has 3 Co at 1.88 Å and 1 Ag at 2.06 Å, where O had 3 Co at 1.91 Å and 1 Ag at 2.12 Å. At a charge of −1, with one unpaired electron and 71% of the atoms' spin on two Co, it has 3 Co at 1.84 to 1.92 Å and 1 Ag at 2.04 Å, where O had 3 Co at 1.91 Å and 1 Ag at 2.12 Å. At a charge of 0, with two unpaired electrons and 86% of the atoms' spin on three Co and one C, it has 3 Co at 1.91 Å and 1 Ag at 2.02 Å, where O had 3 Co at 1.91 Å and 1 Ag at 2.12 Å.", "At a charge of +2, HSE06 leaves a force of 1.6 eV/Å, net of any in the perfect cell, on an atom of a localised state that misses being stable by 0.30 eV, so that state might gain up to some tenths of an eV by relaxing."], "on_the_method": {"known_error": "Only two deep acceptors' levels were checked, which were 0.06 and 0.13 eV deeper than measured."}}, "run_times": {"this_property": ["Our DFT code, r²SCAN single point (8 atoms, 128 k-points): 3 s on 4 vCPUs (AMD EPYC 9R45).", "Our DFT code, HSE06 single point with band energies (8 atoms, 300 k-points, bands at 4 k-points): 50 s on 16 vCPUs (Intel Xeon).", "Our DFT code, r²SCAN single point with band energies (8 atoms, 300 k-points, bands at 4 k-points): 6 s on 4 vCPUs (Intel Xeon).", "Our DFT code, r²SCAN DFPT Γ-point phonons, permittivity and Born charges with their ground state (8 atoms, 363 k-points, further k-points of its own for the field's response): 21 s on 16 vCPUs (AMD EPYC).", "pydefect, finite-size charge corrections, 24 runs: 2 to 3 s each on 4 vCPUs, summing to 56 s.", "Its runs, timed or not, include those on the perfect crystal, and the semilocal search for the defect's structures."]}}